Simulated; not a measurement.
{"formula": "CsAcNb2O7", "space_group": "P4/mmm", "property": "band gap", "method": {"name": "HSE06, without phonons or spin–orbit coupling, but for the values that name the coupling", "program": "dft", "known_error": "In our tests on 25 oxides of early transition metals to which it gave 2 to 4 eV, HSE06 missed the measured gap, mostly an edge of absorption, by 0.4 eV on average, and was usually too wide."}, "notes": ["The change that spin–orbit coupling makes to the gap is from HSE06 made self-consistent with it."], "structure": {"cell": {"a": 3.925, "c": 11.438}, "sites": [["Cs", "1a", 0, 0, 0], ["Ac", "1b", 0, 0, 0.5], ["Nb", "2h", 0.5, 0.5, 0.2959], ["O", "1d", 0.5, 0.5, 0.5], ["O", "2h", 0.5, 0.5, 0.1414], ["O", "4i", 0, 0.5, 0.3312]], "relaxed_in": "r²SCAN", "starting_structure": "a calculated one, made by putting other elements into a structure from the Materials Project or the Crystallography Open Database and relaxing it with the learned potential PET-OMat"}, "values": {"band_gap_eV": 3.12, "gap_type": "indirect", "valence_top_at": "M", "conduction_bottom_at": "Γ", "least_direct_gap_eV": 3.34, "least_direct_gap_at": "Γ", "band_gap_with_spin_orbit_eV": 3.03, "least_direct_gap_with_spin_orbit_eV": 3.19}, "ground_state": {"method": "r²SCAN", "program": "dft", "energy_above_hull_meV_per_atom": 0, "band_gap_eV": 2.1, "band_gap_with_spin_orbit_eV": 2.02, "magnetic_order": "none"}, "run_times": {"this_property": ["HSE06 single point with band energies, 2 runs (11 atoms): 7 s (18 k-points, bands at 1 k-point) and 14 s (50 k-points, bands at 4 k-points) on 16 vCPUs (Intel Xeon).", "HSE06+SOC single point with band energies (11 atoms, 18 k-points, bands at 1 k-point): 1.7 min on 32 vCPUs (Intel Xeon).", "Together these used 61 vCPU-minutes."]}}